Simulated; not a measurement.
{"formula": "V2AlSb3", "space_group": "P-4m2", "property": "magnetic ground state among collinear orders", "method": {"name": "r²SCAN", "program": "dft", "known_error": "On metals of V to Ni other than oxides and halides in our tests, it told rightly whether a magnet has a net moment or is an antiferromagnet in 82 of 96, made strong magnets' net moments 14% too large on average, and gave moments to 13 of 22 that have no magnetic order. Its competing phases and elements may have used any of our builds. Put on one zero, their energies agreed within 0.13 meV per atom in nine of ten, but about one magnetic run in fifty ended in another state."}, "notes": ["The moments are spins alone, and a site's is that within a sphere whose radius is about 0.4 of its atom's shortest bond.", "A label such as Sb2 counts that element's sites, in the structure's order.", "The values with spin–orbit coupling rest on a further run, with no atom moved and the spins started along c. All the others leave it out.", "Plain r²SCAN's moments in the antiferromagnetic metals that we tested were about right where the measured ones are large, but 1 to 2 μB too high where those are about 2 μB or less. Plain r²SCAN also gives moments, small or large, to many metals that have no magnetic order."], "caution": "Some of these results are doubtful; see the notes after them.", "structure": {"cell": {"a": 3.76, "c": 7.957}, "sites": [["V", "2g", 0, 0.5, 0.2541], ["Al", "1a", 0, 0, 0], ["Sb", "1b", 0.5, 0.5, 0], ["Sb", "2g", 0, 0.5, 0.6163]], "relaxed_in": "r²SCAN", "starting_structure": "a calculated one from the Alexandria database"}, "values": {"magnetic_order": "antiferromagnetic", "kind_of_order_is_decided_in_this_method": false, "net_moment_μB_per_formula_unit": 0.0, "site_moments_μB": {"V": [0.48, -0.48], "Sb2": [0.04, -0.04]}, "with_spin_orbit": {"sizes_of_spin_moments_μB": {"V": 0.5}}, "without_it_on_the_same_k_points": {"sizes_of_spin_moments_μB": {"V": 0.5}}, "list_of_orders": [{"order": "the ground state's order (spins opposed in all of the V–V pairs at 4.73 Å)", "energy_meV_per_magnetic_atom": -2.4}, {"order": "no moments", "energy_meV_per_magnetic_atom": 0}]}, "ground_state": {"method": "r²SCAN", "program": "dft", "energy_above_hull_meV_per_atom": 169}, "notes_on_the_results": {"notes": ["By their coarse meshes of k-points, the list's energies can be several meV off.", "The magnetic order is undecided, since the lowest states are too close to rank with confidence. The values are for one of them. Spins are parallel out to 3.76 Å, and opposed in all of the V–V pairs at 4.73 Å and in all at 4.84 Å. The spins form alternating (001) layers, 4.0 Å apart. Only some starts reach its moments, and DFT often gives such a metal moments that the real one lacks, so this one's may not be real.", "This is the lowest state found from nine collinear starts. The list's distances and energies, per V, are from rougher runs with fewer k-points, on the structure relaxed from parallel spins. With the full k-points, and relaxed only where that promised a gain, this state lies 2.7 meV per V below the state without moments. Relaxing this order promised next to no gain, so its structure is the one to which the parallel start relaxed."]}}